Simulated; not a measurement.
{"formula": "FePd6Ag", "space_group": "P4/mmm", "property": "Bader charges", "method": {"name": "r²SCAN, with Bader's analysis of the density", "program": "our DFT code", "known_error": "In our tests on over 100 crystals, our DFT code's and VASP's mean charges of an element differed by 0.01 e in the median, and by about 0.3 e at most, in perchlorates, where our DFT code's match a calculation with all the electrons."}, "notes": ["Sites are numbered by element in the order of the structure's list, and are given only where an element's atoms differ by 0.05 e or more.", "A Bader charge is not an oxidation state: in a salt it's usually smaller, and in an alloy it also counts how the atoms share the space.", "Our own script averages the atoms' charges, and gives any maximum of the density on a bond between two like atoms of a non-metal or metalloid to those atoms.", "Electrons between the atoms, as in an electride, count as an atom's unless the density has a maximum there.", "The remaining notes are on the crystal's structure and ground state.", "r²SCAN puts the magnetic metals Cr, Fe and Co too low in energy beside many of their compounds, so one that has been made can seem unstable, most of all where that element is among its competing phases.", "r²SCAN can give a metal moments that are too large, or that the real one lacks, and can choose the wrong order."], "values": {"mean_charges_e": {"Fe": 0.88, "Pd": -0.17, "Ag": 0.13}, "charges_of_unlike_sites_e": {"Pd1": -0.21, "Pd2": -0.1, "Pd3": -0.18}, "mean_basin_volumes_Å3": {"Fe": 10.6, "Pd": 15.6, "Ag": 15.1}}, "structure": {"cell": {"a": 3.917, "c": 7.78}, "sites": [["Fe", "1a", 0, 0, 0], ["Pd", "1c", 0.5, 0.5, 0], ["Pd", "1d", 0.5, 0.5, 0.5], ["Pd", "4i", 0, 0.5, 0.2383], ["Ag", "1b", 0, 0, 0.5]], "relaxed_in": "r²SCAN", "starting_structure": "a calculated one from the Alexandria database"}, "ground_state": {"method": "r²SCAN", "program": "our DFT code", "energy_above_hull_meV_per_atom": 21, "magnetic_order": "ferromagnetic"}, "run_times": {"this_property": ["Our DFT code, r²SCAN single point with Bader charges (8 atoms, 784 k-points, spin-polarised): 61 s on 4 vCPUs (AMD EPYC)."]}}